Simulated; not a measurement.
{"formula": "TiVSe2I2", "space_group": "Imm2", "property": "relaxed structure and formation energy", "method": {"name": "r²SCAN+rVV10", "program": "dft"}, "notes": ["A learned potential took the relaxation's first steps, and DFT finished it. No distortion of lower symmetry was looked for, except any that an order of spins or orbitals brings, so the crystal may be unstable against one.", "The values with spin–orbit coupling rest on a further run, with no atom moved and the spins started along c. All the others leave it out.", "The hull is built from a list of measured and predicted phases of these elements, in the same method. Most of those were relaxed by a learned potential and then loosely by DFT, which in a few left the potential's cell as it was.", "In our tests the cohesive energies of 22 transition metals missed by 0.4 eV per atom on average, and a compound carries its elements' errors in proportion.", "A label such as Se1 counts that element's sites, in the structure's order.", "Our list of phases has no other structure of this formula, so none was compared.", "Without a U, the gap in r²SCAN+rVV10 of a compound with moments on an open d shell can be several times too narrow.", "r²SCAN+rVV10 can choose the wrong magnetic order, or give one to a crystal that really has none."], "structure": {"cell": {"a": 7.6, "b": 7.67, "c": 10.869}, "sites": [["Ti", "4d", 0, 0.2062, 0], ["V", "4c", 0.2116, 0, 0.2152], ["Se", "4c", 0.2484, 0, 0.9803], ["Se", "4d", 0, 0.25, 0.2248], ["I", "4c", 0.2502, 0, 0.4758], ["I", "4d", 0, 0.2572, 0.7295]], "relaxed_in": "r²SCAN+rVV10", "before_relaxation": {"source": "a calculated one, made by putting other elements into a structure from the Materials Project or the Crystallography Open Database and relaxing it with the learned potential PET-OMat", "space_group": "Imm2", "cell": {"a": 7.668, "b": 7.805, "c": 10.916}, "sites": [["Ti", "4d", 0, 0.2084, 0], ["V", "4c", 0.2139, 0, 0.2078], ["Se", "4c", 0.2436, 0, 0.9754], ["Se", "4d", 0, 0.2456, 0.2235], ["I", "4c", 0.2525, 0, 0.471], ["I", "4d", 0, 0.2614, 0.7265]]}}, "values": {"formation_energy_eV_per_atom": -1.062, "energy_above_hull_meV_per_atom": 16, "cohesive_energy_eV_per_atom": 4.09, "band_gap_eV": 0.41, "gap_is_direct": false, "least_direct_gap_eV": 0.54, "density_g_per_cm3": 5.35, "volume_Å3_per_atom": 26.4, "magnetic_order": "ferromagnetic", "kind_of_order_is_decided_in_this_method": true, "net_moment_μB_per_formula_unit": 3.0, "formation_energy_with_spin_orbit_eV_per_atom": -1.054, "band_gap_with_spin_orbit_eV": 0.41, "dimensions_of_bonding": 3, "is_polar": true, "nearest_neighbours_Å": {"Ti–Se": 2.47, "V–Se": 2.5, "V–I": 2.85}, "neighbours": {"Ti": "3 Se at 2.47 Å, 3 I (2 at 2.96 and 1 at 2.97 Å), 1 Ti at 3.16 Å and 2 V at 3.25 Å [TiSe₃I₃ octahedron, angles 79 to 100°]", "V": "3 Se (2 at 2.50 and 1 at 2.57 Å), 3 I (1 at 2.85 and 2 at 2.88 Å), 1 V at 3.22 Å and 2 Ti at 3.25 Å [VSe₃I₃ octahedron, angles 81 to 100°]", "Se1": "2 Ti at 2.47 Å and 1 V at 2.57 Å", "Se2": "1 Ti at 2.47 Å and 2 V at 2.50 Å", "I1": "1 V at 2.85 Å and 2 Ti at 2.96 Å", "I2": "2 V at 2.88 Å and 1 Ti at 2.97 Å"}, "lowest_mixture_of_other_formulas": [{"formula": "VI2", "space_group": "P-3m1", "share_of_atoms": 0.5, "formation_energy_eV_per_atom": -0.852, "structure_is_from": "the Materials Project"}, {"formula": "TiSe2", "space_group": "P-3m1", "share_of_atoms": 0.5, "formation_energy_eV_per_atom": -1.304, "structure_is_from": "the Materials Project"}], "energy_above_that_mixture_meV_per_atom": 16}, "notes_on_the_results": {"notes": ["Through its 3 Se and 3 I, Ti shares edges with 2 Ti and 4 V. Through its 3 Se and 3 I, V shares edges with 4 Ti and 2 V.", "The formation energy is relative to ω-Ti (lower in r²SCAN+rVV10 than its usual form), bcc V, trigonal Se and solid I₂.", "The band gap is indirect, from the zone-boundary point k = (0.5, 0.5, 0) to the zone-boundary point k = (0, 0, 1). Both edges of the gap belong to the majority spin. The least direct gap within one spin lies at a point near k = (0.55, 0, 0). Here k is in the reciprocal axes of the conventional cell."], "on_the_method": {"known_error": "On compounds with a large volume per atom in our tests, it missed measured formation enthalpies by 0.06 eV per atom and volumes by 1.7% on average. Its competing phases and elements may have used any of our builds. Put on one zero, their energies agreed within 0.13 meV per atom in nine of ten, but about one magnetic run in fifty ended in another state."}}, "run_times": {"relaxation_and_ground_state": ["r²SCAN+rVV10 single point, 5 runs (12 atoms): from 22 s (4×4×4 k-mesh, light settings) to 59 s (4×4×4 k-mesh, spin-polarised, light settings) on 4 vCPUs (Intel Xeon), summing to 3.2 min.", "r²SCAN+rVV10 single point, 15 runs (spin-polarised): from 15 s (24 atoms, 32 k-points, light settings) to 50 s (24 atoms, 72 k-points) on 16 vCPUs, summing to 6.5 min.", "r²SCAN+rVV10 relaxation, 3 runs: from 18 s (12 atoms, 4×4×4 k-mesh, 7 steps) to 36 s (24 atoms, 32 k-points, spin-polarised, 6 steps) on 16 vCPUs, summing to 73 s.", "r²SCAN+rVV10 single point with band energies, 4 runs (12 atoms, spin-polarised): from 20 s (48 k-points, bands at 16 k-points) to 60 s (5×5×5 k-mesh, bands at 94 k-points) on 16 vCPUs (Intel Xeon), summing to 2.3 min.", "r²SCAN+rVV10+SOC single point with band energies (12 atoms, 48 k-points, bands at 16 k-points): 38 s on 16 vCPUs (Intel Xeon).", "Together these used 3.0 vCPU-hours."]}}